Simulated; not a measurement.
{"formula": "ThP2O7", "space_group": "Pa-3", "property": "refractive index and optical absorption", "method": {"name": "r²SCAN by independent particles, moved to HSE06's gap, without excitons, local fields, phonons or spin–orbit coupling", "program": "dft", "known_error": "In our tests on 54 crystals with direct gaps over 1.2 eV, it missed the refractive index measured below the gap by 3% on average, while Abbe numbers were about a quarter too high, and absorption near the edge was often only half the measured."}, "notes": ["The onsets share the error of HSE06's gap. In our tests on 19 crystals other than halides to which it gave over 6 eV, HSE06 missed the measured gap, mostly an edge of absorption, by 0.65 eV on average, and was usually too narrow.", "Coordinates of k are in the reciprocal axes of the conventional cell.", "The remaining notes are on the crystal's structure and ground state.", "A real form can lie above another if it is made at high pressure or temperature. DFT can also misrank two forms, as r²SCAN puts rutile above anatase, and hcp Co above bcc.", "The gap in r²SCAN is typically 20 to 30% too narrow, by our tests."], "values": {"refractive_index_at_long_wavelengths": 1.54, "electronic_permittivity": 2.37, "refractive_index_at_589_nm": 1.55, "abbe_number": 64, "onset_of_direct_absorption_at_1_per_μm_eV": 7.64, "onset_above_band_gap_eV": 0.29, "onset_of_direct_absorption_at_10_per_μm_eV": 7.68, "direct_absorption_at_589_nm_per_μm": 0, "efficiency_of_an_ideal_solar_cell_0.5_μm_thick_by_direct_absorption_percent": 0.0}, "structure": {"cell": {"a": 8.983}, "sites": [["Th", "4a", 0, 0, 0], ["P", "8c", 0.3988, 0.3988, 0.3988], ["O", "4b", 0.5, 0.5, 0.5], ["O", "24d", 0.0557, 0.7392, 0.4291]], "relaxed_in": "r²SCAN", "starting_structure": "a calculated one from the Materials Project"}, "ground_state": {"method": "r²SCAN", "program": "dft", "energy_above_hull_meV_per_atom": 19, "magnetic_order": "none"}, "notes_on_the_results": {"notes": ["Every transition is moved up by 1.31 eV, which makes the least direct gap 7.41 eV, as in HSE06. The band gap in HSE06 is 7.34 eV, and without phonons nothing is absorbed between the two.", "The transition across r²SCAN's least direct gap, at a point near k = (0.4, 0, 0), is forbidden or nearly so: its Kane energy 2|p|²/m is under 0.01 eV. The first transition at that point whose mean Kane energy is 1 eV or more lies 0.65 eV higher.", "Up to 14 eV, the mean ε₂, smoothed, has 5 peaks, of which the lowest in energy and the most prominent are 1.4 at 8.1 eV, 2.8 at 9.2 eV, 2.2 at 11.1 eV and 2.1 at 13.2 eV.", "The remaining notes are on the crystal's structure and ground state.", "Another structure of this formula, one built by analogy with a form of UP₂O₇, in space group P2_12_12_1, lies 7 meV per atom below the crystal."]}, "run_times": {"this_property": ["HSE06 single point with band energies (40 atoms, 3×3×3 k-mesh, bands at 4 k-points): 47 s on 32 vCPUs (AMD EPYC).", "r²SCAN single point with independent-particle optics (40 atoms, 32 k-points, 201 empty bands): 4.7 min on 16 vCPUs (AMD EPYC).", "r²SCAN single point with independent-particle optics (40 atoms, 32 k-points, 1 k-point for the optics, 142 empty bands): 52 s on 4 vCPUs (AMD EPYC).", "Together these used 1.7 vCPU-hours."]}}